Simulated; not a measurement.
{"formula": "K3(B12H12)I", "space_group": "R-3m", "property": "shifts of the vibrations at Γ with pressure", "method": {"name": "harmonic modes at Γ, from force constants by perturbation theory in r²SCAN, in cells with 2% less and more volume, with the shape and atoms relaxed", "program": "The DFT code, with our own scripts for the modes and their slopes", "known_error": "In our tests on 14 insulators without moments, half of 62 measured slopes, all under 10 cm⁻¹ per GPa, were met within 0.4, and nine in ten within 1.1."}, "notes": ["A Grüneisen parameter is −d ln ν/d ln V, and a slope is that times the frequency over the bulk modulus, both at zero pressure and 0 K.", "A line whose frequency is imaginary or zero is given no shift.", "Under 50 cm⁻¹ neither a Grüneisen parameter nor a slope counts as a value, since a small error in the forces can change them much.", "In our tests, two codes' Grüneisen parameters differed by up to 0.15 for lines above 170 cm⁻¹, and mostly by up to 0.4 for those from 90 to 150, and none under 90 was compared. For a line near 90 cm⁻¹ that pressure softens fast, they were −5.9 and −4.4.", "Polar modes are taken at their transverse frequencies.", "A negative frequency is an imaginary one.", "The values leave out spin–orbit coupling.", "The remaining notes are on the crystal's structure and ground state.", "The gap in r²SCAN is typically 20 to 30% too narrow, by our tests.", "With spin–orbit coupling a gap in r²SCAN is usually too narrow, so it needn't be nearer the real one than the gap without."], "caution": "Some of these results are doubtful; see the notes after them.", "structure": {"cell": {"a": 10.193, "c": 11.193}, "sites": [["K", "9d", 0.5, 0, 0.5], ["B", "18h", 0.0579, 0.9421, 0.3801], ["B", "18h", 0.0939, 0.9061, 0.5285], ["H", "18h", 0.0989, 0.9011, 0.2951], ["H", "18h", 0.1605, 0.8395, 0.55], ["I", "3a", 0, 0, 0]], "relaxed_in": "r²SCAN", "starting_structure": "a measured one from the Crystallography Open Database"}, "values": {"highest_mode_slope_cm-1_per_GPa": 20.6, "highest_mode_gruneisen_parameter": 0.13, "least_gruneisen_parameter_of_modes_from_50_cm-1": 0.06, "modes": [{"frequency_cm-1": -42, "symmetry": "A2g", "allowed_in": "neither Raman nor infrared", "gruneisen_parameter": null, "slope_cm-1_per_GPa": null, "kinetic_energy_and_motion": "B 80%, H 20%; turns B₁₂H₁₂ groups"}, {"frequency_cm-1": 40, "symmetry": "Eu", "allowed_in": "infrared", "gruneisen_parameter": null, "slope_cm-1_per_GPa": null, "kinetic_energy_and_motion": "K 92%"}, {"frequency_cm-1": 43, "symmetry": "A1u", "allowed_in": "neither Raman nor infrared", "gruneisen_parameter": null, "slope_cm-1_per_GPa": null, "kinetic_energy_and_motion": "K 100%"}, {"frequency_cm-1": 58, "symmetry": "A2u", "allowed_in": "infrared", "gruneisen_parameter": 1.3, "slope_cm-1_per_GPa": 4.8, "kinetic_energy_and_motion": "I 49%, K 36%"}, {"frequency_cm-1": 61, "symmetry": "Eu", "allowed_in": "infrared", "gruneisen_parameter": 1.8, "slope_cm-1_per_GPa": 6.8, "kinetic_energy_and_motion": "K 64%, I 33%"}, {"frequency_cm-1": 69, "symmetry": "A2u", "allowed_in": "infrared", "gruneisen_parameter": 5.3, "slope_cm-1_per_GPa": 22.7, "kinetic_energy_and_motion": "K 52%, B 44%"}, {"frequency_cm-1": 71, "symmetry": "Eu", "allowed_in": "infrared", "gruneisen_parameter": 4.5, "slope_cm-1_per_GPa": 19.5, "kinetic_energy_and_motion": "B 49%, K 32%"}, {"frequency_cm-1": 121, "symmetry": "A2u", "allowed_in": "infrared", "gruneisen_parameter": 2.4, "slope_cm-1_per_GPa": 17.5, "kinetic_energy_and_motion": "K 81%, I 18%"}, {"frequency_cm-1": 124, "symmetry": "Eg", "allowed_in": "Raman", "gruneisen_parameter": 2.7, "slope_cm-1_per_GPa": 20.5, "kinetic_energy_and_motion": "B 80%, H 20%; turns B₁₂H₁₂ groups"}, {"frequency_cm-1": 125, "symmetry": "Eu", "allowed_in": "infrared", "gruneisen_parameter": 2.3, "slope_cm-1_per_GPa": 17.4, "kinetic_energy_and_motion": "K 81%, I 19%"}, {"frequency_cm-1": 542, "symmetry": "Eu", "allowed_in": "infrared", "gruneisen_parameter": 0.08, "slope_cm-1_per_GPa": 2.8, "kinetic_energy_and_motion": "B 86%; stretches B–B antisymmetrically"}, {"frequency_cm-1": 550, "symmetry": "A1u", "allowed_in": "neither Raman nor infrared", "gruneisen_parameter": 0.16, "slope_cm-1_per_GPa": 5.2, "kinetic_energy_and_motion": "B 87%; stretches B–B antisymmetrically"}, {"frequency_cm-1": 554, "symmetry": "Eu", "allowed_in": "infrared", "gruneisen_parameter": 0.16, "slope_cm-1_per_GPa": 5.5, "kinetic_energy_and_motion": "B 86%; stretches B–B antisymmetrically"}, {"frequency_cm-1": 589, "symmetry": "A1g", "allowed_in": "Raman", "gruneisen_parameter": 0.07, "slope_cm-1_per_GPa": 2.7, "kinetic_energy_and_motion": "B 90%; stretches B–B antisymmetrically"}, {"frequency_cm-1": 594, "symmetry": "Eg", "allowed_in": "Raman", "gruneisen_parameter": 0.1, "slope_cm-1_per_GPa": 3.5, "kinetic_energy_and_motion": "B 88%; stretches B–B antisymmetrically"}, {"frequency_cm-1": 597, "symmetry": "Eg", "allowed_in": "Raman", "gruneisen_parameter": 0.11, "slope_cm-1_per_GPa": 3.9, "kinetic_energy_and_motion": "B 90%; stretches B–B antisymmetrically"}, {"frequency_cm-1": 686, "symmetry": "Eg", "allowed_in": "Raman", "gruneisen_parameter": 0.13, "slope_cm-1_per_GPa": 5.3, "kinetic_energy_and_motion": "B 71%, H 29%; stretches B–B antisymmetrically"}, {"frequency_cm-1": 691, "symmetry": "A1g", "allowed_in": "Raman", "gruneisen_parameter": 0.19, "slope_cm-1_per_GPa": 8.0, "kinetic_energy_and_motion": "B 70%, H 30%; stretches B–B antisymmetrically"}, {"frequency_cm-1": 693, "symmetry": "A2g", "allowed_in": "neither Raman nor infrared", "gruneisen_parameter": 0.2, "slope_cm-1_per_GPa": 8.6, "kinetic_energy_and_motion": "B 72%, H 28%; stretches B–B antisymmetrically"}, {"frequency_cm-1": 727, "symmetry": "Eu", "allowed_in": "infrared", "gruneisen_parameter": 0.13, "slope_cm-1_per_GPa": 5.9, "kinetic_energy_and_motion": "B 55%, H 45%; stretches B–B"}, {"frequency_cm-1": 728, "symmetry": "A2u", "allowed_in": "infrared", "gruneisen_parameter": 0.16, "slope_cm-1_per_GPa": 7.2, "kinetic_energy_and_motion": "B 51%, H 49%"}, {"frequency_cm-1": 760, "symmetry": "A2u", "allowed_in": "infrared", "gruneisen_parameter": 0.12, "slope_cm-1_per_GPa": 5.8, "kinetic_energy_and_motion": "H 58%, B 42%; bends B₁₂H₁₂ groups"}, {"frequency_cm-1": 765, "symmetry": "A1g", "allowed_in": "Raman", "gruneisen_parameter": 0.15, "slope_cm-1_per_GPa": 7.1, "kinetic_energy_and_motion": "B 85%; stretches B–B symmetrically"}, {"frequency_cm-1": 768, "symmetry": "A1u", "allowed_in": "neither Raman nor infrared", "gruneisen_parameter": 0.13, "slope_cm-1_per_GPa": 6.0, "kinetic_energy_and_motion": "B 53%, H 47%"}, {"frequency_cm-1": 771, "symmetry": "Eu", "allowed_in": "infrared", "gruneisen_parameter": 0.09, "slope_cm-1_per_GPa": 4.3, "kinetic_energy_and_motion": "B 74%, H 26%; stretches B–B antisymmetrically"}, {"frequency_cm-1": 773, "symmetry": "A2u", "allowed_in": "infrared", "gruneisen_parameter": 0.08, "slope_cm-1_per_GPa": 3.7, "kinetic_energy_and_motion": "B 90%; stretches B–B"}, {"frequency_cm-1": 779, "symmetry": "Eg", "allowed_in": "Raman", "gruneisen_parameter": 0.14, "slope_cm-1_per_GPa": 6.7, "kinetic_energy_and_motion": "H 60%, B 40%; bends B₁₂H₁₂ groups"}, {"frequency_cm-1": 780, "symmetry": "Eu", "allowed_in": "infrared", "gruneisen_parameter": 0.19, "slope_cm-1_per_GPa": 9.0, "kinetic_energy_and_motion": "B 66%, H 34%; stretches B–B antisymmetrically"}, {"frequency_cm-1": 789, "symmetry": "A1g", "allowed_in": "Raman", "gruneisen_parameter": 0.2, "slope_cm-1_per_GPa": 9.8, "kinetic_energy_and_motion": "H 60%, B 40%; bends B₁₂H₁₂ groups"}, {"frequency_cm-1": 793, "symmetry": "Eg", "allowed_in": "Raman", "gruneisen_parameter": 0.19, "slope_cm-1_per_GPa": 9.4, "kinetic_energy_and_motion": "H 59%, B 41%; bends B₁₂H₁₂ groups"}, {"frequency_cm-1": 876, "symmetry": "A2u", "allowed_in": "infrared", "gruneisen_parameter": 0.06, "slope_cm-1_per_GPa": 3.5, "kinetic_energy_and_motion": "B 61%, H 39%; stretches B–B antisymmetrically"}, {"frequency_cm-1": 894, "symmetry": "A1u", "allowed_in": "neither Raman nor infrared", "gruneisen_parameter": 0.1, "slope_cm-1_per_GPa": 5.6, "kinetic_energy_and_motion": "H 53%, B 47%"}, {"frequency_cm-1": 895, "symmetry": "Eu", "allowed_in": "infrared", "gruneisen_parameter": 0.13, "slope_cm-1_per_GPa": 7.1, "kinetic_energy_and_motion": "B 54%, H 46%"}, {"frequency_cm-1": 950, "symmetry": "Eu", "allowed_in": "infrared", "gruneisen_parameter": 0.07, "slope_cm-1_per_GPa": 3.9, "kinetic_energy_and_motion": "H 85%; bends B₁₂H₁₂ groups"}, {"frequency_cm-1": 951, "symmetry": "A1g", "allowed_in": "Raman", "gruneisen_parameter": 0.11, "slope_cm-1_per_GPa": 6.4, "kinetic_energy_and_motion": "H 67%, B 33%; bends B₁₂H₁₂ groups"}, {"frequency_cm-1": 953, "symmetry": "Eg", "allowed_in": "Raman", "gruneisen_parameter": 0.09, "slope_cm-1_per_GPa": 5.0, "kinetic_energy_and_motion": "H 69%, B 31%; bends B₁₂H₁₂ groups"}, {"frequency_cm-1": 962, "symmetry": "A1g", "allowed_in": "Raman", "gruneisen_parameter": 0.07, "slope_cm-1_per_GPa": 4.1, "kinetic_energy_and_motion": "B 64%, H 36%; stretches B–B"}, {"frequency_cm-1": 963, "symmetry": "Eg", "allowed_in": "Raman", "gruneisen_parameter": 0.09, "slope_cm-1_per_GPa": 5.5, "kinetic_energy_and_motion": "H 53%, B 47%; bends B₁₂H₁₂ groups"}, {"frequency_cm-1": 969, "symmetry": "Eg", "allowed_in": "Raman", "gruneisen_parameter": 0.11, "slope_cm-1_per_GPa": 6.5, "kinetic_energy_and_motion": "B 59%, H 41%; stretches B–B"}, {"frequency_cm-1": 971, "symmetry": "Eu", "allowed_in": "infrared", "gruneisen_parameter": 0.12, "slope_cm-1_per_GPa": 7.3, "kinetic_energy_and_motion": "H 86%; bends B₁₂H₁₂ groups"}, {"frequency_cm-1": 973, "symmetry": "A2g", "allowed_in": "neither Raman nor infrared", "gruneisen_parameter": 0.12, "slope_cm-1_per_GPa": 7.1, "kinetic_energy_and_motion": "H 74%, B 26%; bends B₁₂H₁₂ groups"}, {"frequency_cm-1": 990, "symmetry": "Eg", "allowed_in": "Raman", "gruneisen_parameter": 0.15, "slope_cm-1_per_GPa": 9.1, "kinetic_energy_and_motion": "H 65%, B 35%; bends B₁₂H₁₂ groups"}, {"frequency_cm-1": 993, "symmetry": "A1u", "allowed_in": "neither Raman nor infrared", "gruneisen_parameter": 0.17, "slope_cm-1_per_GPa": 10.3, "kinetic_energy_and_motion": "H 87%; bends B₁₂H₁₂ groups"}, {"frequency_cm-1": 994, "symmetry": "A2g", "allowed_in": "neither Raman nor infrared", "gruneisen_parameter": 0.15, "slope_cm-1_per_GPa": 8.9, "kinetic_energy_and_motion": "H 78%, B 22%; bends B₁₂H₁₂ groups"}, {"frequency_cm-1": 1074, "symmetry": "A2u", "allowed_in": "infrared", "gruneisen_parameter": 0.06, "slope_cm-1_per_GPa": 3.7, "kinetic_energy_and_motion": "H 54%, B 46%"}, {"frequency_cm-1": 1095, "symmetry": "Eu", "allowed_in": "infrared", "gruneisen_parameter": 0.1, "slope_cm-1_per_GPa": 6.9, "kinetic_energy_and_motion": "H 58%, B 42%; bends B₁₂H₁₂ groups"}, {"frequency_cm-1": 2535, "symmetry": "A2u", "allowed_in": "infrared", "gruneisen_parameter": 0.12, "slope_cm-1_per_GPa": 18.7, "kinetic_energy_and_motion": "H 91%; stretches B–H"}, {"frequency_cm-1": 2540, "symmetry": "Eg", "allowed_in": "Raman", "gruneisen_parameter": 0.12, "slope_cm-1_per_GPa": 18.3, "kinetic_energy_and_motion": "H 91%; stretches B–H"}, {"frequency_cm-1": 2546, "symmetry": "Eu", "allowed_in": "infrared", "gruneisen_parameter": 0.11, "slope_cm-1_per_GPa": 17.5, "kinetic_energy_and_motion": "H 91%; stretches B–H"}, {"frequency_cm-1": 2549, "symmetry": "A1g", "allowed_in": "Raman", "gruneisen_parameter": 0.11, "slope_cm-1_per_GPa": 17.9, "kinetic_energy_and_motion": "H 91%; stretches B–H"}, {"frequency_cm-1": 2579, "symmetry": "Eu", "allowed_in": "infrared", "gruneisen_parameter": 0.15, "slope_cm-1_per_GPa": 23.9, "kinetic_energy_and_motion": "H 91%; stretches B–H"}, {"frequency_cm-1": 2587, "symmetry": "Eg", "allowed_in": "Raman", "gruneisen_parameter": 0.15, "slope_cm-1_per_GPa": 24.0, "kinetic_energy_and_motion": "H 91%; stretches B–H"}, {"frequency_cm-1": 2587, "symmetry": "A2u", "allowed_in": "infrared", "gruneisen_parameter": 0.14, "slope_cm-1_per_GPa": 22.8, "kinetic_energy_and_motion": "H 91%; stretches B–H"}, {"frequency_cm-1": 2606, "symmetry": "A1g", "allowed_in": "Raman", "gruneisen_parameter": 0.13, "slope_cm-1_per_GPa": 20.6, "kinetic_energy_and_motion": "H 91%; stretches B–H"}], "bulk_modulus_GPa": 16, "percent_change_of_axes_for_1_percent_of_volume": {"a": 0.31, "c": 0.39}}, "ground_state": {"method": "r²SCAN", "program": "dft", "energy_above_hull_meV_per_atom": 6, "magnetic_order": "none"}, "notes_on_the_results": {"notes": ["The lowest frequency is too near zero to tell whether the crystal would distort, since for such a vibration a real one under 60 cm⁻¹ can't be told from an imaginary one.", "Its harmonic spectrum, by frozen waves, has a mode of 42i cm⁻¹ at Γ, so the crystal may distort at 0 K, and all of this is for the undistorted structure."]}, "run_times": {"this_property": ["r²SCAN relaxation in a fixed cell, 5 runs (28 atoms, 128 k-points): from 8 s (1 step) to 20 s (5 steps) on 16 vCPUs (AMD EPYC), summing to 61 s.", "r²SCAN DFPT Γ-point phonons with their ground state, 3 runs (28 atoms, 32 k-points): 29 to 50 s each on 16 vCPUs (Intel Xeon), summing to 2.0 min.", "Together these used 48 vCPU-minutes."]}}